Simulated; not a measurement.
{"formula": "Pb2CdNpO6", "space_group": "P2_1/c", "property": "relaxed structure and formation energy", "method": {"name": "r²SCAN", "program": "dft", "known_error": "On compounds of Pa to Cm in our tests, with or without rVV10, it missed over 50 measured formation enthalpies by 0.07 to 0.08 eV per atom and 147 volumes by 2.2% on average."}, "notes": ["A learned potential took the relaxation's first steps, and DFT finished it. No distortion of lower symmetry was looked for, except any that an order of spins or orbitals brings, so the crystal may be unstable against one.", "The values with spin–orbit coupling rest on a further run, with no atom moved and the spins started along c. All the others leave it out. With Pa to Cm we haven't tested the coupling's effect on the formation energy against measurement, and it can differ much between functionals and between programs.", "The hull is built from a list of measured and predicted phases of these elements, in the same method. Most of those were relaxed by a learned potential and then loosely by DFT, which in a few left the potential's cell as it was.", "In our tests the cohesive energies of Th to Cm missed by up to 1 eV per atom.", "Without spin–orbit coupling, which lowers free atoms of Tl, Pb, Bi and Po, the cohesive energy is too high.", "A label such as O1 counts that element's sites, in the structure's order.", "The formation energy is relative to fcc Pb, hcp Cd, α-Np and O₂ molecules.", "Our list of phases has no other structure of this formula, so none was compared.", "A partly filled 5f shell has several states in r²SCAN, and a calculation can end in one that is up to 0.1 eV per atom above the lowest, with another gap and another ranking of the magnetic orders.", "The moments on neptunium are the spins alone, without the orbital moment, which opposes the spin and is usually as large or larger. The real moments on neptunium, and their order, may be quite different, or they may vanish.", "Neptunium has no stable isotope, so this crystal is radioactive.", "With spin–orbit coupling a gap in r²SCAN is usually too narrow, so it needn't be nearer the real one than the gap without.", "r²SCAN can choose the wrong magnetic order, or give one to a crystal that really has none."], "caution": "Some of these results are doubtful; see the notes after them.", "values": {"formation_energy_eV_per_atom": -2.003, "energy_above_hull_meV_per_atom": 3, "cohesive_energy_eV_per_atom": 4.81, "band_gap_eV": 2.06, "gap_is_direct": false, "least_direct_gap_eV": 2.08, "density_g_per_cm3": 9.38, "volume_Å3_per_atom": 15.22, "magnetic_order": "antiferromagnetic", "kind_of_order_is_decided_in_this_method": false, "net_moment_μB_per_formula_unit": 0.0, "formation_energy_with_spin_orbit_eV_per_atom": -1.965, "band_gap_with_spin_orbit_eV": 1.71, "dimensions_of_bonding": 3, "is_polar": false, "nearest_neighbours_Å": {"Np–O": 1.99, "Cd–O": 2.28, "Pb–O": 2.4}, "neighbours": {"Pb": "6 O at 2.40 to 2.91 Å [1 more O at 3.02 Å]", "Cd": "6 O (2 at 2.28, 2 at 2.29 and 2 at 2.38 Å) [CdO₆ octahedron, angles 83 to 97°]", "Np": "6 O (2 at 1.99, 2 at 2.08 and 2 at 2.15 Å) [NpO₆ octahedron]", "O1": "1 Np at 2.08 Å, 1 Cd at 2.29 Å and 2 Pb at 2.56 and 2.59 Å", "O2": "1 Np at 1.99 Å, 1 Cd at 2.38 Å and 2 Pb at 2.72 and 2.91 Å", "O3": "1 Np at 2.15 Å, 1 Cd at 2.28 Å and 2 Pb at 2.40 and 2.55 Å"}, "shortest_distances_of_other_pairs_Å": {"Pb–Cd": 3.42, "Pb–Np": 3.5}, "lowest_mixture_of_other_formulas": [{"formula": "PbNpO4", "space_group": "Pbcm", "share_of_atoms": 0.6, "formation_energy_eV_per_atom": -2.509, "structure_is_by_analogy": true}, {"formula": "CdO", "space_group": "Fm-3m", "share_of_atoms": 0.2, "formation_energy_eV_per_atom": -1.257, "structure_is_from": "the Materials Project"}, {"formula": "PbO", "space_group": "P4/nmm", "share_of_atoms": 0.2, "formation_energy_eV_per_atom": -1.248, "structure_is_from": "the Materials Project"}], "energy_above_that_mixture_meV_per_atom": 3}, "structure": {"cell": {"a": 5.852, "b": 6.077, "c": 10.352, "beta": 124.2}, "sites": [["Pb", "4e", 0.2472, 0.0467, 0.7358], ["Cd", "2a", 0, 0, 0], ["Np", "2d", 0.5, 0, 0.5], ["O", "4e", 0.1712, 0.1745, 0.4755], ["O", "4e", 0.2805, 0.7259, 0.4542], ["O", "4e", 0.3466, 0.0413, 0.2577]], "relaxed_in": "r²SCAN", "before_relaxation": {"source": "a calculated one from the Alexandria database", "space_group": "P2_1/c", "cell": {"a": 5.928, "b": 6.151, "c": 10.397, "beta": 124.36}, "sites": [["Pb", "4e", 0.2437, 0.0439, 0.7391], ["Cd", "2a", 0, 0, 0], ["Np", "2d", 0.5, 0, 0.5], ["O", "4e", 0.1702, 0.1755, 0.4685], ["O", "4e", 0.275, 0.7243, 0.448], ["O", "4e", 0.3543, 0.042, 0.2605]]}}, "notes_on_the_results": {"notes": ["The lowest orders that were compared lie within 1 meV per magnetic atom of each other, so in this method the crystal would order only below about 10 K, if at all, unless other pairs of spins couple more strongly.", "Through its 6 O, Pb shares a face with 1 Cd, edges with 1 Pb and 2 Np, and corners with 4 Pb (Pb–O–Pb 100 to 113°), 3 Cd and 2 Np. Through its 6 O, Cd shares faces with 2 Pb, and corners with 6 Pb and 6 Np. Through its 6 O, Np shares edges with 4 Pb, and corners with 4 Pb and 6 Cd.", "The magnetic order is undecided, since the lowest states are too close to rank with confidence.", "The gap depends on the order: in r²SCAN and on the same k-points, another state, with a net moment of 1.0 μB per formula unit, has a gap that is 0.13 eV narrower.", "The band gap is indirect, from the zone-boundary point k = (0, 0, 0.5) to the zone-boundary point k = (0.5, 0, 0). The least direct gap lies at the zone-boundary point k = (0.5, 0, 0). r²SCAN puts the filled 5f levels of neptunium too high and the empty ones too low, so the real gap may be much wider than r²SCAN's, as it was by 1.5 to 2 eV in our tests of three dioxides. Here k is in the reciprocal axes of the conventional cell."]}, "run_times": {"relaxation_and_ground_state": ["The learned potential PET-OMat, first guess at the structure, which DFT may not use (20 atoms): 12 s on 4 vCPUs (Intel Xeon).", "r²SCAN single point, 6 runs (20 atoms): from 16 s (24 k-points, light settings) to 58 s (36 k-points, spin-polarised) on 4 vCPUs (Intel Xeon), summing to 4.2 min.", "r²SCAN single point, 17 runs (spin-polarised): from 14 s (20 atoms, 24 k-points, light settings) to 83 s (20 atoms, 36 k-points) on 16 vCPUs (Intel Xeon), summing to 12 min.", "r²SCAN relaxation (20 atoms, 36 k-points, spin-polarised, 12 steps): 2.9 min on 16 vCPUs (Intel Xeon).", "r²SCAN single point with band energies, 4 runs (20 atoms, spin-polarised): from 28 s (24 k-points, bands at 13 k-points) to 2.8 min (126 k-points, bands at 147 k-points) on 16 vCPUs (Intel Xeon), summing to 5.8 min.", "r²SCAN+SOC single point with band energies, 2 runs (20 atoms, 24 k-points): 2.0 min (bands at 13 k-points) and 17 min (with a search for the band edges over many further k-points) on 16 vCPUs (Intel Xeon).", "Together these used 11 vCPU-hours."]}}